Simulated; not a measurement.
{"formula": "ScMgZr2N", "space_group": "P4/mmm", "property": "optical response and colour of a metal", "method": {"name": "r²SCAN", "program": "dft", "known_error": "In our tests on 21 metals, its reflectance near 633 nm missed the measured one by 4 percentage points in the median, but by 19 to 28 in copper, TiN and AuAl₂, and in an earlier test by 38 in VN."}, "notes": ["The spectrum is that of independent particles, without local fields or spin–orbit coupling. The free electrons' damping isn't calculated, but taken as 0.1 eV. The transitions between bands are smeared by 0.1 eV, and their lifetimes, which would smooth peaks and dips, are left out.", "A reflectance is a flat surface's at normal incidence, and the colour is that of its mirror reflection in daylight. They and ε are means over polarisations. The film is free-standing and has that mean ε, and the sunlight is AM1.5G. The sphere is far smaller than the wavelength, and a value for a range is a mean over photon energy. The dip is the lowest clear local minimum from 390 to 750 nm, and its place is only rough.", "The lowest plasmon is taken as the first energy at which ε₁ rises through zero with an ε₂ under 2, or under 5 if that zero is sharp. The strongest peak of energy loss can lie far higher. Over 8 eV ε₁ often grazes zero, so the plasmon can be many eV wide, and another zero could have counted. Its energy hasn't been tested against measurement."], "structure": {"cell": {"a": 4.52, "c": 4.484}, "sites": [["Sc", "1a", 0, 0, 0], ["Mg", "1c", 0.5, 0.5, 0], ["Zr", "2e", 0, 0.5, 0.5], ["N", "1b", 0, 0, 0.5]], "relaxed_in": "r²SCAN", "starting_structure": "a calculated one from the Alexandria database"}, "values": {"unscreened_plasma_energy_of_free_electrons_eV": 3.76, "polarisation_of_plasmon_and_onset": "none, as they are those of the mean ε", "lowest_plasmon_eV": 13.8, "interband_onset_eV": null, "reflectance_percent": {"450 nm": 48, "550 nm": 48, "633 nm": 46, "650 nm": 47}, "permittivity_at_633_nm": {"ε1": 3.6, "ε2": 16}, "dip_in_reflectance": {"wavelength_nm": 620, "reflectance_percent": 46}, "interband_ε2": {"0.5 eV": 6.9, "0.75 eV": 13, "1 eV": 28, "1.25 eV": 26, "1.5 eV": 22, "2 eV": 16, "3 eV": 12, "5 eV": 5.9}, "colour_CIELAB": {"L*": 75, "a*": -3, "b*": -1, "C*": 3}, "sunlight_absorbed_by_an_opaque_piece_percent": 48, "daylight_through_a_10_nm_film_percent": 26, "width_of_hyperbolic_range_eV": 0.0, "absorption_of_a_small_sphere_in_water_um2_per_um3": {"400 to 700 nm": 16, "700 to 1350 nm": 5.6}, "mean_interband_ε2_from_800_to_2500_nm": 20}, "ground_state": {"method": "r²SCAN", "program": "dft", "energy_above_hull_meV_per_atom": 41, "magnetic_order": "none"}, "notes_on_the_results": {"notes": ["The free electrons' plasma energy is 3.76 eV (3.7 across c and 3.8 along c). The mean ε₁ first rises through zero at 0.65 eV, but with an ε₂ of 15 that is too damped to count as a plasmon. The lowest zero that is sharp, or has little loss, is the plasmon at 13.80 eV.", "Up to 8 eV, the mean ε₂ of the transitions between bands has local peaks of 30 at 1.1 eV, 7.1 at 5.2 eV and 8.0 at 6.4 eV. It is already over 1 at 0.3 eV, the lowest energy that is looked at, so no onset is given. A clear window, in which it stays under 1 just above the plasmon, is looked for only where the plasmon lies under 5 eV.", "At 633 nm, depending on the polarisation, it reflects 47% across c and 44% along c, a contrast of 3 points.", "Between 0.5 and 5 eV, a small sphere of it in water absorbs with its most prominent peak at 4.12 eV, where its cross-section for each volume is 81 μm² per μm³ and ε is −2.2 + 5.0i for the polarisation that absorbs most. The sphere's plasmon needs ε₁ near −3.5 and a small ε₂.", "From 5.16 eV to 6.05 eV, ε₁ is negative for one polarisation and positive for another, and that is the widest of several such stretches. But to count as hyperbolic it has to be larger in size than ε₂ in both, and no such range is 0.05 eV wide. Within that stretch it comes nearest at 5.52 eV, where ε is 1.1 + 6.1i across c and −2.0 + 5.7i along c."]}, "run_times": {"this_property": ["r²SCAN single point with independent-particle optics (5 atoms, 640 k-points, 320-point k-mesh for the optics, 69 bands, k·p interpolation between the k-points): 50 s on 4 vCPUs (AMD EPYC)."]}}